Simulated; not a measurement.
{"formula": "Sr2GeSi", "space_group": "P2_1/m", "property": "Bader charges", "method": {"name": "r²SCAN, with Bader's analysis of the density", "program": "our DFT code", "known_error": "In our tests on over 100 crystals, our DFT code's and VASP's mean charges of an element differed by 0.01 e in the median, and by about 0.3 e at most, in perchlorates, where our DFT code's match a calculation with all the electrons."}, "notes": ["A Bader charge is not an oxidation state: in a salt it's usually smaller, and in an alloy it also counts how the atoms share the space.", "Our own script averages the atoms' charges, and gives any maximum of the density on a bond between two like atoms of a non-metal or metalloid to those atoms.", "Electrons between the atoms, as in an electride, count as an atom's unless the density has a maximum there."], "values": {"mean_charges_e": {"Sr": 1.3, "Ge": -1.35, "Si": -1.25}, "mean_basin_volumes_Å3": {"Sr": 21.5, "Ge": 35.3, "Si": 34.6}}, "structure": {"cell": {"a": 6.172, "b": 4.115, "c": 9.201, "beta": 105.06}, "sites": [["Sr", "2e", 0.2048, 0.25, 0.4301], ["Sr", "2e", 0.7083, 0.25, 0.9322], ["Ge", "2e", 0.6476, 0.25, 0.2838], ["Si", "2e", 0.1507, 0.25, 0.7827]], "relaxed_in": "r²SCAN", "starting_structure": "a calculated one from the Alexandria database"}, "ground_state": {"method": "r²SCAN", "program": "our DFT code", "energy_above_hull_meV_per_atom": 6, "magnetic_order": "none"}, "run_times": {"this_property": ["Our DFT code, r²SCAN single point with Bader charges (8 atoms, 384 k-points): 10 s on 16 vCPUs (AMD EPYC)."]}}